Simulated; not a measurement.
{"formula": "HoCrO4F", "space_group": "C2/m", "property": "refractive index and optical absorption", "method": {"name": "r²SCAN by independent particles, moved to HSE06's gap, without excitons, local fields, phonons or spin–orbit coupling", "program": "our DFT code", "known_error": "We have no test with 4f electrons held in the core, and in our tests on 54 other crystals with direct gaps over 1.2 eV, it missed the refractive index measured below the gap by 3% on average."}, "notes": ["The 4f electrons of Ho are held in the core, so every transition from or to them is missing, and the real crystal can absorb light below these onsets.", "The chromate ion also absorbs light below this gap, by an excitation within the ion, so the gap is no edge of absorption. The onsets and the Abbe number are then too high, and the index too low.", "The onsets share the error of HSE06's gap. We have no test on chromates, and in our tests on 35 oxides of other early transition metals with wide gaps, HSE06 lay 1.0 eV above the measured edge of absorption on average.", "Coordinates of k are in the reciprocal axes of the conventional cell.", "The remaining notes are on the crystal's structure and ground state.", "Ho is calculated as trivalent, with its 4f electrons held in the core, so their moment and levels are left out. Its PAW file is pslibrary's, regenerated with an added f projector that was set by agreement with VASP.", "The gap in r²SCAN is usually too narrow, but the 4f levels that are left out, above all Pr's and Tb's, can really lie inside a wide gap, and make the real one narrower still."], "structure": {"cell": {"a": 9.157, "b": 7.107, "c": 6.591, "beta": 106.75}, "sites": [["Ho", "4i", 0.2044, 0, 0.1032], ["Cr", "4i", 0.3493, 0, 0.7216], ["O", "4i", 0.2594, 0, 0.4733], ["O", "4i", 0.469, 0, 0.2444], ["O", "8j", 0.1999, 0.3176, 0.1536], ["F", "4i", 0.013, 0, 0.8196]], "relaxed_in": "r²SCAN", "starting_structure": "a calculated one from the Alexandria database"}, "values": {"refractive_index_at_long_wavelengths": 1.96, "electronic_permittivity": 3.86, "refractive_index_at_589_nm": 2.04, "refractive_index_at_589_nm_by_polarisation": {"along b": 1.95, "along a": 2.06, "perpendicular to the ab plane": 2.09}, "birefringence_at_long_wavelengths": 0.121, "birefringence_at_589_nm": 0.138, "abbe_number": 18, "onset_of_direct_absorption_at_1_per_μm_eV": 3.99, "onset_above_band_gap_eV": 0.23, "onset_of_direct_absorption_at_10_per_μm_eV": 4.11, "direct_absorption_at_589_nm_per_μm": 0, "efficiency_of_an_ideal_solar_cell_0.5_μm_thick_by_direct_absorption_percent": 0.0}, "ground_state": {"method": "r²SCAN", "program": "our DFT code", "energy_above_hull_meV_per_atom": 0, "magnetic_order_without_4f_moments": "none"}, "notes_on_the_results": {"notes": ["Every transition is moved up by 1.14 eV, which makes the least direct gap 3.94 eV, as in HSE06. The band gap in HSE06 is 3.76 eV, and without phonons nothing is absorbed between the two.", "The transition across r²SCAN's least direct gap, at a point near k = (0, 0, 0.3), is weak: its Kane energy 2|p|²/m is 0.07 eV, as a mean over polarisations. No transition at that point up to 3.0 eV higher has a mean Kane energy of 1 eV.", "Some polarisation reaches 1 per μm at 3.94 eV, and at 4.09 eV all of them do, a spread of 0.15 eV. The first polarisation lies along b and the last at 34° from c, 90° apart.", "Up to 11 eV, the mean ε₂, smoothed by 0.1 eV, has peaks of 4.7 at 4.8 eV, 4.2 at 6.3 eV, 4.3 at 8.0 eV and 2.5 at 10.0 eV."]}, "run_times": {"this_property": ["Our DFT code, HSE06 single point with band energies (14 atoms, 48 k-points, bands at 5 k-points): 96 s on 16 vCPUs (Intel Xeon).", "Our DFT code, r²SCAN single point with independent-particle optics (14 atoms, 84 k-points, 120 bands, k·p interpolation between the k-points): 72 s on 4 vCPUs (Intel Xeon).", "Our DFT code, r²SCAN single point with independent-particle optics (14 atoms, 84 k-points, 1 k-point for the optics, 43 empty bands): 31 s on 4 vCPUs (Intel Xeon).", "Together these used 32 vCPU-minutes."]}}